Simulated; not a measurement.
{"formula": "AgRh2F11", "space_group": "I4/mcm", "property": "Bader charges", "method": {"name": "r²SCAN, with Bader's analysis of the density", "program": "our DFT code", "known_error": "In our tests on over 100 crystals, our DFT code's and VASP's mean charges of an element differed by 0.01 e in the median, and by about 0.3 e at most, in perchlorates, where our DFT code's match a calculation with all the electrons."}, "notes": ["Sites are numbered by element in the order of the structure's list, and are given only where an element's atoms differ by 0.05 e or more.", "A Bader charge is not an oxidation state: in a salt it's usually smaller, and in an alloy it also counts how the atoms share the space.", "Our own script averages the atoms' charges, and gives any maximum of the density on a bond between two like atoms of a non-metal or metalloid to those atoms.", "Electrons between the atoms, as in an electride, count as an atom's unless the density has a maximum there.", "The remaining notes are on the crystal's structure and ground state.", "Without a U, r²SCAN can turn an insulating oxide or halide with moments into a metal.", "r²SCAN can give a metal moments that are too large, or that the real one lacks, and can choose the wrong order."], "caution": "The crystal's structure or ground state is in some doubt; see the notes after the results.", "values": {"mean_charges_e": {"Ag": 1.08, "Rh": 2.24, "F": -0.51}, "charges_of_unlike_sites_e": {"F1": -0.56, "F2": -0.44, "F3": -0.51}, "mean_basin_volumes_Å3": {"Ag": 17.6, "Rh": 9.8, "F": 13.8}}, "structure": {"cell": {"a": 8.869, "c": 10.236}, "sites": [["Ag", "4a", 0, 0, 0.25], ["Rh", "8h", 0.1586, 0.6586, 0], ["F", "4d", 0, 0.5, 0], ["F", "8h", 0.3037, 0.8037, 0], ["F", "32m", 0.0552, 0.2344, 0.3708]], "relaxed_in": "r²SCAN", "starting_structure": "a calculated one from the Alexandria database"}, "ground_state": {"method": "r²SCAN", "program": "our DFT code", "energy_above_hull_meV_per_atom": 48, "magnetic_order": "ferromagnetic", "kind_of_order_is_decided_in_this_method": false}, "notes_on_the_results": {"notes": ["The basins leave out 6% of the cell, where the density is under 0.001 electrons per bohr³.", "The remaining notes are on the crystal's structure and ground state.", "The crystal's relaxation began in space group Ibam with 28 atoms in the primitive cell, and ended within 0.03 Å of the higher symmetry of space group I4/mcm.", "The magnetic order is undecided, since the lowest states are too close to rank with confidence.", "The ground state leaves out spin–orbit coupling, which is strong on Rh, and can change or remove the moments, and with them the order and any gap."]}, "run_times": {"this_property": ["Our DFT code, r²SCAN single point with Bader charges (28 atoms, 6×6×6 k-mesh, spin-polarised): 63 s on 16 vCPUs (AMD EPYC)."]}}